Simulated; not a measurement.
{"step": "BO* → B* + O*", "face": "γ-TiAl(110)", "about": "Part of a survey of atoms and small clusters of C, B, Si and P, some with N or O, which a precursor or co-reactant might leave in the thermal atomic layer deposition of TiAl on itself. The slab was cut from the crystal at rev-vdW-DF2's lattice (a = 2.808, c = 4.064 Å), and is 8.4 Å thick, with its lowest 57% of atoms held and Al outermost. Its indices are those of the usual four-atom cell, whose a is √2 times that one. In rev-vdW-DF2 it had the lowest surface energy, by only 1 to 3%, of 8 endings of 5 low-index faces that aren't polar, each in its smallest cell, at chemical potentials midway between those of the film's equilibria with its two neighbouring solids. In rev-vdW-DF2's tests of this slab with Cl, CO and an adatom, a finer k-mesh than the energies' moved an energy of adsorption by up to 0.02 eV (1.3%), a wider cell (where the site was the same) by 0.02 eV (1.4%), and more held layers by 0.09 eV (6.0%), where the percentages are of those energies' mean size. The film is taken to be this form of the crystal, though it may grow in another, or be amorphous. The clean slab has no moment in rev-vdW-DF2, but r²SCAN+rVV10 has a magnetic state that is 5 meV an atom lower, which isn't used.", "method": "Plane-wave PAW DFT in our DFT code. rev-vdW-DF2 made the structures and vibrations, from starts that learned potentials proposed, and r²SCAN+rVV10, optB88-vdW and RPBE are single points on those structures. optB88-vdW is close kin to rev-vdW-DF2, so their agreement shows little, and RPBE has no dispersion, so it binds large fragments too weakly. A star marks what is adsorbed. Each fragment is alone in its cell on a clean face, where a film that grows is crowded and rough. Energies are electronic, with no zero-point energy unless they say so. The slab is Al48Ti36, with its lowest 48 atoms held, in a cell of 1.37 nm² by 22.5 Å, with a dipole correction. Its k-mesh is 2×2 shifted for structures and 3×3 for energies, which are extrapolated from a Gaussian smearing of 0.2 eV. Each energy had a search for lower electronic states. rev-vdW-DF2's also tested for a magnet, and the other methods have spin only where it found one. Wavenumbers are with the slab held still, so by the reduced mass the stretch of a bond to one of its atoms is too low, by up to about half where that atom is much the lighter. Reactants and products are each at their lowest found, and apart, from runs that aren't among those timed here. Atoms count as bonded within 1.22 times the sum of their covalent radii plus 0.1 Å, and hollows of different stacking aren't told apart.", "search": "The learned potential PET-MAD began 18 scans and 40 guesses with the bonds half made, and refined the lowest, which it also tried at 24 other places. Another learned potential climbed from 32 copies of the lowest tops. DFT tried 3 of the lowest paths, and a lower one may exist. Moves between sites and conformers are taken to be faster than the step. One calculator jumped between all these structures, which is the likely cause of any warning on its trajectory's energy.", "known_errors": ["Against 15 barriers of small molecules on Ru, Rh, Ir and NiAl, derived from measurements (three are those of functionals that match molecular beams, one of them RPBE), the mean absolute error was 0.41 eV (46% of the mean size) in rev-vdW-DF2, 0.50 (55%) in r²SCAN+rVV10, 0.35 (39%) in optB88-vdW and 0.16 (18%) in RPBE. On average rev-vdW-DF2 put the 7 from the gas 0.56 eV (77%) too low, the 5 splittings on the surface 0.29 eV (31%) too low and the 3 recombinations 0.28 eV (22%) too high. In rev-vdW-DF2, 29 differences between them of over 0.2 eV (0.87 on average) were 58% off, and 86% had the right sign. So rev-vdW-DF2 missed our pass mark (0.2 eV and 25%, with differences under 50% off and 85% right in sign). RPBE met it. Trends between faces are barely tested. No measured case had a halogen, a precursor or a large ligand, or was on Mo or a silicide.", "No measured case had B, Si, P, a bare cluster or a C–C scission, and the error in an energy of formation grows with each atom.", "A random 162 steps were searched again on PET-MAD alone, about three times as hard and from another seed. In rev-vdW-DF2 its top was over 0.1 eV lower (about 14% of a typical barrier) in 24, and that much higher in 11. Only 10 of the lower ones were converged saddles that lead to the products, and those were at most 0.5 eV lower.", "As a test of the program alone, VASP made r²SCAN+rVV10 single points on the same structures for 1099 steps of smaller fragments without spin. Its barriers differed from our DFT code's by a mean 0.004 eV (0.6% of their mean size), and by at most 0.03."], "outcome": "The top is a saddle that was converged on DFT's forces, with a negative curvature along its mode. DFT relaxations from its two sides gave the structures before and after it. Those could stop at 0.05 eV/Å, so either may be a shelf and no true minimum.", "top_above_the_reactants_eV": {"rev-vdW-DF2": 0.93, "r²SCAN+rVV10": 0.97, "optB88-vdW": 0.88, "RPBE": 1.14, "range": "0.26 eV, 27% of their mean size (0.09 eV without RPBE)"}, "reaction_energy_eV": {"rev-vdW-DF2": -0.3, "r²SCAN+rVV10": -0.34, "optB88-vdW": -0.36, "RPBE": 0.04, "range": "0.40 eV, 154% of their mean size (0.06 eV without RPBE)", "signs": "differ, but only by RPBE's"}, "rates": {"about": "By transition-state theory, at kT/h over the highest in free energy of the top and the two sides, with no tunnelling, diffusion or count of equivalent paths. Where two fragments meet, a constant is per site, and is to be multiplied by both coverages. The adsorbate's atoms vibrate harmonically on a rigid slab, with imaginary modes and those under 50 cm⁻¹ raised to that, which understates the entropy of what is loosely bound.", "°C": [200, 300, 400], "forward": {"rev-vdW-DF2_zero_point_change_to_the_top_eV": -0.04, "rev-vdW-DF2_prefactor_over_the_top_at_300_°C_per_s": "2.5e+12", "log10_rate_constant_per_s": {"rev-vdW-DF2": [2.9, 4.5, 5.7], "r²SCAN+rVV10": [2.5, 4.2, 5.5], "optB88-vdW": [3.4, 5.0, 6.1], "RPBE": [0.6, 2.7, 4.1], "range": [2.8, 2.3, 2.0], "range_without_RPBE": [0.9, 0.8, 0.6]}}, "backward": {"rev-vdW-DF2_zero_point_change_to_the_top_eV": -0.02, "rev-vdW-DF2_prefactor_over_the_top_at_300_°C_per_s": "7.1e+12", "log10_rate_constant_per_s": {"rev-vdW-DF2": [-0.1, 2.2, 3.8], "r²SCAN+rVV10": [-0.9, 1.5, 3.2], "optB88-vdW": [-0.2, 2.1, 3.7], "RPBE": [1.3, 3.3, 4.8], "range": [2.2, 1.8, 1.6], "range_without_RPBE": [0.8, 0.7, 0.6]}}}, "in_rev-vdW-DF2": {"apart": {"BO*": "B to 2 Al and 2 Ti; O to 1 Al", "B*": "B to 2 Al and 2 Ti", "O*": "O to 2 Al and 2 Ti"}, "along_the_path": {"before": {"eV_against_the_top_on_the_structures_mesh": -0.74, "parting_B1–O2_Å": 1.42, "bonded": "B to 2 Al and 2 Ti; O to 2 Al and 1 Ti"}, "top": {"eV_against_the_top_on_the_structures_mesh": 0.0, "parting_B1–O2_Å": 2.16, "bonded": "B to 2 Al and 2 Ti; O to 2 Al and 1 Ti"}, "after": {"eV_against_the_top_on_the_structures_mesh": -0.86, "parting_B1–O2_Å": 3.21, "bonded": "B to 2 Al and 2 Ti; O to 2 Al and 1 Ti"}}, "at_the_top": {"bonds_to_the_slab_Å": {"B1–Ti(s)": [2.1, 2.2], "B1–Al(s)": [2.11, 2.24], "O2–Al(s)": [1.79, 1.8], "O2–Ti(s)": [2.41]}, "bader_charge_e": -3.09, "bader_charges_e": {"B1": -1.51, "O2": -1.58}, "work_function_eV": {"clean": 4.29, "with_it": 4.31}, "d_band_centre_of_the_bonded_atoms_when_clean_eV": 1.13, "largest_move_of_a_slab_atom_Å": 0.22, "wavenumbers_cm-1": "157i 270 380 449 537 577", "structure_Å": "B1 0.00 0.00 0.33; O2 1.52 -1.49 0.72; Ti(s) 0.11 -1.54 -1.24; Ti(s) 0.16 1.31 -1.30; Al(s) 2.23 0.05 0.09; Al(s) -2.09 -0.16 0.10; Al(s) 2.11 -3.05 0.05"}}, "run_times": ["a search for a fragment's poses with the learned potential PET-MAD (86 atoms): 125 s on 16 vCPUs (AMD EPYC).", "a search for a step's saddles with the learned potential PET-MAD (86 atoms): 630 s on 16 vCPUs (Intel Xeon).", "rev-vdW-DF2 search for a saddle and its ends in our DFT code, with the learned potential PET-MAD choosing the steps (86 atoms): 957 s on 16 vCPUs (Intel Xeon).", "rev-vdW-DF2 relaxation of a slab in our DFT code (84 atoms): 24 s on 16 vCPUs (AMD EPYC).", "rev-vdW-DF2 single point on a slab in our DFT code, with a search for lower electronic states, 3 runs (84 to 86 atoms): 16 to 269 s each on 16 vCPUs (AMD EPYC).", "r²SCAN+rVV10 single point on a slab in our DFT code, with a search for lower electronic states, 2 runs (84 to 86 atoms): 80 to 470 s each on 16 vCPUs (AMD EPYC, Intel Xeon).", "optB88-vdW single point on a slab in our DFT code, with a search for lower electronic states, 2 runs (84 to 86 atoms): 35 to 40 s each on 16 vCPUs (AMD EPYC).", "RPBE single point on a slab in our DFT code, with a search for lower electronic states, 2 runs (84 to 86 atoms): 23 to 33 s each on 16 vCPUs (AMD EPYC).", "searches for saddles and their ends with a learned potential, and not DFT (86 atoms): 22 s on one shared H100.", "rev-vdW-DF2 force constants of an adsorbate by finite differences in our DFT code (86 atoms): 259 s on 16 vCPUs (AMD EPYC)."]}